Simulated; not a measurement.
{"title": "SF₆ breaking its S–F bond, on bare W(110)", "sort": "an etchant's dissociation", "process": "chemical etching, by neutral molecules or atoms in a vacuum, with no ions, light or solvent", "equation": "the surface + SF₆(g) → 3 F (each on 1 W) + SF₃ (near the surface, with no covalent bond to it), where the SF₃ is held as a cation, with a Bader charge of +0.7", "notation": "A star marks an atom that is bound to the rest of the solid, a dot a dangling bond, and (g) one molecule or atom in the gas.", "surface": "bare W(110).", "molecules": ["SF₆, sulfur hexafluoride"], "series": [{"series": "A molecule breaks one of its bonds on a bare surface (the surface: bare W(110))", "what_changes": "the etchant", "here": "SF₆"}, {"series": "A molecule breaks one of its bonds on a bare surface (the etchant: SF₆)", "what_changes": "the surface and its site", "here": "bare W(110)"}], "method": {"slab": "The slab was cut from the bulk crystal, with 4 atomic layers. The lowest 2 are held at the bulk's places. For this record DFT relaxed all but the 32 held atoms of the slab's 64 (W₆₄), in a periodic cell of 10.95 by 10.95 Å at 109° (1.13 nm²) that is 27.5 Å high.", "dft": "Plane-wave PAW DFT, with a cutoff of 570 eV (around which the plane waves fade out), a 3×3 mesh of k-points centred on Γ, Gaussian smearing of 0.2 eV and a dipole correction. Each gas is one molecule in a box, at the same cutoff. Structures were converged on r²SCAN+rVV10's own forces, to 0.03 eV/Å unless a doubt says otherwise, by our optimiser, in which a learned potential only chooses the next point. Each energy is then a single point with a search for lower electronic states, magnetic ones included. The values in rev-vdW-DF2 and RPBE are such single points on r²SCAN+rVV10's structures, and not those methods' own minima or saddles. RPBE has no dispersion term, so can put a state that dispersion binds, as it does a large adsorbed molecule, far too high.", "search": "Paths were searched with the potential PET-MAD (PET-MAD-S 1.6, learned from r²SCAN without spin), with D3(BJ) added. From 3 choices of reacting atoms it relaxed 101 poses with the bonds half made, tried to climb from 9 of them to saddles, and drove the bonds from 10 other starts, and found 12 paths, repeats included. The choices were of these sorts: with only F drawn to W; with F drawn to W and S to W. 5 of the lowest paths were then tried in DFT. The record gives one that runs downhill from the gas if there is one, and otherwise the lowest, preferring those without side reactions. Each saddle has a negative curvature in DFT, and was followed down on both sides. A lower path, or another reaction altogether, may exist. Any barrier between the gas and the path's start wasn't searched for in DFT. Beside those counts, a second search from 25 new starts, with another learned potential, offered DFT no further path. The lowest product was sought from poses of the whole gas, and then by 889 relaxations in another learned potential, with the fragments set down at random sites or as in like cases' products. DFT relaxed 4 of the forms that those searches gave, and 1 more, built by rule from this or like cases' products. The times that are listed leave out those searches' runs on the potentials.", "zero_point_terms": "They are harmonic, from the vibrations of 8 atoms at and around the reacting bonds, with all the others held.", "warnings": "The optimiser's points go through the program's interface for dynamics, which can warn of a trajectory's energy whenever the search jumps to an unrelated structure. A real change of electronic state at a given structure shows against its single point, and is then listed as a doubt."}, "known_errors": ["This sort of step hasn't been checked against measurements. Where 17 saddles from the same search were set against experiments, mostly for small molecules on silicon and metals, r²SCAN+rVV10's energy from the gas was off by 0.38 eV on average (70% of their mean size), and too low in 16. In a related check of 14 measured bonds of H, O, Cl and I atoms to metals, r²SCAN+rVV10 overbound by a mean 12% (28% in the four with a halogen), where RPBE erred by 5%.", "In a random 44 steps with a whole barrier, a harder search from another seed moved that by a mean 0.04 eV (3%), and lowered no highest saddle by over 0.05 eV, but in two it found only a barrier 0.3 or 0.5 eV (5 or 48%) higher. Of eight with a partial or stray path, it lowered one by 1.05 eV (75% of those barriers' mean). Of 11 with no barrier, it gave a saddle in one. ", "Energies are electronic ones, extrapolated to no smearing, with no zero-point, thermal or entropy terms and no spin–orbit coupling. They hold for this slab and coverage, and the slab's size wasn't varied for this case."], "doubts": ["Some of these results are doubtful; see the notes after them."], "reacting_bonds": {"mechanism_searched": "One S–F bond parts. The halves were drawn towards open atoms of the surface, but are free to end anywhere, or to part further.", "site_and_mechanism": "with only F drawn to W", "bonds_to_break": ["F66–S65"], "pairs_that_the_search_drew_together": ["W49–F66"]}, "outcome": "One saddle was found on the path. The lowest product found with the same fragments as the path's end is 2 F (each on 2 W) + F (on 3 W) + SF₃ (on 1 W). DFT also met a lower product, in which more of the gas's bonds have parted, for a reaction energy of -14.74 eV in r²SCAN+rVV10. A separate search gave no usable product with just one of the gas's bonds parted.", "values": [{"quantity": "barrier", "definition": "The energy of the saddle less that of the path's start.", "eV": {"r²SCAN+rVV10": 0.15, "rev-vdW-DF2": 0.02, "RPBE": 0.31}, "agreement": "The slab's 2 methods with dispersion span 0.13 eV, or 87% of r²SCAN+rVV10's value.", "zero_point_term_to_add_eV": {"r²SCAN+rVV10": -0.1}}, {"quantity": "saddle's energy from the gas", "definition": "The energy of the saddle less that of the reactants apart. It's negative where the saddle lies below the gas's level.", "eV": {"r²SCAN+rVV10": -0.12, "rev-vdW-DF2": -0.17, "RPBE": 0.48}, "agreement": "The slab's 2 methods with dispersion agree on the sign, and span 0.05 eV, or 42% of r²SCAN+rVV10's value. RPBE, without dispersion, has the opposite sign to r²SCAN+rVV10.", "zero_point_term_to_add_eV": {"r²SCAN+rVV10": -0.09}}, {"quantity": "reverse barrier", "definition": "The energy of the saddle less that of the path's end.", "eV": {"r²SCAN+rVV10": 4.16, "rev-vdW-DF2": 4.31, "RPBE": 4.13}, "agreement": "The slab's 2 methods with dispersion span 0.15 eV, or 4% of r²SCAN+rVV10's value.", "zero_point_term_to_add_eV": {"r²SCAN+rVV10": 0.06}}, {"quantity": "largest rise", "definition": "Each method's own largest rise from one state to a later one, between the reactants and the products, among the states that it calculated. In r²SCAN+rVV10 it's from the path's start to the saddle.", "eV": {"r²SCAN+rVV10": 0.15, "rev-vdW-DF2": 0.02, "RPBE": 0.48}, "agreement": "The slab's 2 methods with dispersion span 0.13 eV, or 87% of r²SCAN+rVV10's value.", "zero_point_term_to_add_eV": {"r²SCAN+rVV10": -0.1}}, {"quantity": "adsorption energy", "definition": "The energy of the path's start less that of the reactants apart. It's negative where the gas binds, before it reacts. Only places near the reacting sites were searched.", "eV": {"r²SCAN+rVV10": -0.28, "rev-vdW-DF2": -0.19, "RPBE": 0.17}, "agreement": "The slab's 2 methods with dispersion agree on the sign, and span 0.09 eV, or 32% of r²SCAN+rVV10's value. RPBE, without dispersion, has the opposite sign to r²SCAN+rVV10.", "zero_point_term_to_add_eV": {"r²SCAN+rVV10": 0.0}}, {"quantity": "reaction energy", "definition": "The energy of the path's end less that of the reactants apart. It's negative where the step releases energy. The product is the minimum in which this path ends, and may not be the lowest.", "eV": {"r²SCAN+rVV10": -4.28, "rev-vdW-DF2": -4.48, "RPBE": -3.65}, "agreement": "The slab's 2 methods with dispersion agree on the sign, and span 0.20 eV, or 5% of r²SCAN+rVV10's value. RPBE, without dispersion, has the same sign as r²SCAN+rVV10.", "zero_point_term_to_add_eV": {"r²SCAN+rVV10": -0.15}}, {"quantity": "reaction energy to the lowest product found", "definition": "The energy of splitting into the same fragments, to the lowest product of a separate search over sites and conformers, which a learned potential proposed and DFT relaxed. No path to that product was calculated. This case's series take this value. In it S65 is bonded to F71, F67, F68 and W54; F66 is bonded to W49 and W52; F69 is bonded to W50 and W62; F70 is bonded to W51, W55 and W50.", "eV": {"r²SCAN+rVV10": -6.67, "rev-vdW-DF2": -6.41, "RPBE": -5.28}, "agreement": "The slab's 2 methods with dispersion agree on the sign, and span 0.26 eV, or 4% of r²SCAN+rVV10's value. RPBE, without dispersion, has the same sign as r²SCAN+rVV10."}], "rate_constants": {"about": "log₁₀ of rates in s⁻¹ over one saddle at one site, by harmonic transition-state theory. Each takes its method's energies, and r²SCAN+rVV10's quantum vibrations of the atoms that the zero-point terms cover, with those under 50 cm⁻¹ raised to that. The spread is that of the methods with dispersion. It isn't the whole error, since tunnelling, other paths, anharmonic motion and the other atoms' entropy are left out. None is given where a barrier is too low for the theory, or from a molecule that the method binds by under 3kT. They haven't been checked against measurements, and aren't rates of growth or etching.", "tables": [{"of": "From the gas over the saddle. It's for a free site and an ideal gas at 1 Torr, and holds while adsorbed molecules mostly desorb again. None is given where they would mostly fill the site.", "rates": [{"celsius": 250, "log10_per_second": {"r²SCAN+rVV10": 4.4, "rev-vdW-DF2": null, "RPBE": -1.4}}, {"celsius": 600, "log10_per_second": {"r²SCAN+rVV10": 4.2, "rev-vdW-DF2": null, "RPBE": 0.8}}]}, {"of": "From the path's start over the saddle. The molecule can desorb instead, so this doesn't rank gases by how readily they react.", "rates": [{"celsius": 25, "log10_per_second": {"r²SCAN+rVV10": 11.4, "rev-vdW-DF2": null, "RPBE": null}}, {"celsius": 250, "log10_per_second": {"r²SCAN+rVV10": 12.1, "rev-vdW-DF2": null, "RPBE": null}}]}, {"of": "Backwards from the path's end over the saddle.", "rates": [{"celsius": 25, "log10_per_second": {"r²SCAN+rVV10": -59.6, "rev-vdW-DF2": -62.2, "RPBE": -59.1}, "spread_in_decades": 2.6}, {"celsius": 250, "log10_per_second": {"r²SCAN+rVV10": -29.2, "rev-vdW-DF2": -30.7, "RPBE": -28.9}, "spread_in_decades": 1.5}, {"celsius": 600, "log10_per_second": {"r²SCAN+rVV10": -13.0, "rev-vdW-DF2": -13.9, "RPBE": -12.9}, "spread_in_decades": 0.9}]}]}, "states": {"about": "All of these are r²SCAN+rVV10's, unless a key names another method. An atom's number is its place in the cell, and a bonded neighbour is any atom within about 1.3 times the sum of the covalent radii, which at a saddle can be a mere contact. Energies count from the surface before the step, with any arriving gas far away. An imaginary wavenumber is from DFT's curvature along a direction that the optimiser's model gave, so its size is a lower limit. Where a molecule has no bound empty level, its LUMO is a state of its box. A d band's centre is taken from 10 eV below the Fermi level to 5 eV above. The dipole is the whole cell's, and is positive where its positive end is on top.", "in_order": [{"state": "the surface before the step", "is": "a minimum", "bonded_neighbours_Å": {"W49": "10 W at 2.68 to 3.16"}, "bader_charges_e": {"W49": -0.06}, "work_function_eV": 4.99, "d_band_centres_from_the_fermi_level_eV": {"W49": -0.2}, "dipole_e_Å": 0.06}, {"state": "the arriving gas", "is": "a molecule of SF₆", "lengths_Å": {"F66–S65": 1.57}, "bonded_neighbours_Å": {"S65": "F67 1.57, F71 1.57, F69 1.57, F70 1.57, F66 1.57, F68 1.57", "F66": "S65 1.57"}, "bader_charges_e": {"S65": 4.15, "F66": -0.69}, "homo_lumo_gap_eV": {"r²SCAN+rVV10": 8.23}}, {"state": "the path's start", "is": "a minimum", "energy_eV": -0.28, "lengths_Å": {"F66–S65": 1.58, "W49–F66": 3.32}, "bonded_neighbours_Å": {"W49": "10 W at 2.67 to 3.17", "S65": "F70 1.57, F71 1.57, F69 1.57, F68 1.58, F66 1.58, F67 1.58", "F66": "S65 1.58"}, "bader_charges_e": {"W49": -0.03, "S65": 4.13, "F66": -0.71, "sum over the atoms from the gas": -0.08}, "work_function_eV": 4.81, "dipole_e_Å": 0.17}, {"state": "the saddle", "is": "a saddle", "energy_eV": -0.12, "lengths_Å": {"F66–S65": 1.67, "W49–F66": 2.54}, "imaginary_wavenumber_per_cm": 319, "bonded_neighbours_Å": {"W49": "F66 2.54, 10 W at 2.69 to 3.18", "S65": "F70 1.57, F71 1.58, F69 1.59, F68 1.61, F66 1.67, F67 1.69", "F66": "S65 1.67, W49 2.54"}, "bader_charges_e": {"W49": 0.07, "S65": 3.67, "F66": -0.65, "sum over the atoms from the gas": -0.32}, "work_function_eV": 4.71, "dipole_e_Å": 0.23, "other_bonds_since_the_reactants": "W52–F67 formed"}, {"state": "the path's end", "is": "a minimum", "energy_eV": -4.28, "lengths_Å": {"F66–S65": 2.3, "W49–F66": 1.99}, "bonded_neighbours_Å": {"W49": "F66 1.99, 10 W at 2.74 to 3.26", "S65": "F69 1.56, F71 1.56, F70 1.56", "F66": "W49 1.99"}, "bader_charges_e": {"W49": 0.4, "S65": 2.71, "F66": -0.71, "sum over the atoms from the gas": -1.43}, "work_function_eV": 4.54, "dipole_e_Å": 0.33, "other_bonds_since_the_reactants": "W52–F67 and W64–F68 formed, and S65–F67 and S65–F68 parted"}]}, "structures": {"about": "Positions in Å of the reacting groups and the atoms that hold them, with the vacuum along +z. The minima and saddles are r²SCAN+rVV10's. The slab is periodic in its plane, so two bonded atoms may be printed a cell apart.", "the path's start": "W49 3.65 5.16 12.64; W52 4.56 2.58 12.64; W64 1.82 2.58 12.64; S65 3.62 3.48 16.87; F66 3.67 4.76 15.94; F67 4.52 2.69 15.83; F68 2.32 2.99 16.12; F69 4.92 3.97 17.60; F70 2.73 4.27 17.90; F71 3.58 2.21 17.79", "the saddle": "W49 3.64 5.17 12.66; W52 4.57 2.57 12.66; W64 1.81 2.57 12.63; S65 3.73 3.66 16.28; F66 3.71 4.93 15.19; F67 4.55 2.72 15.13; F68 2.33 3.14 15.66; F69 5.14 4.17 16.81; F70 2.97 4.56 17.32; F71 3.77 2.44 17.27", "the path's end": "W49 3.68 5.20 12.78; W52 4.57 2.58 12.75; W64 1.80 2.55 12.78; S65 3.33 3.48 16.04; F66 3.63 5.37 14.77; F67 4.81 2.40 14.75; F68 1.63 2.54 14.77; F69 4.56 4.01 16.84; F70 2.27 4.24 16.91; F71 3.23 2.16 16.87"}, "notes_on_the_results": {"doubts": ["By the path's end, S65–F67 and S65–F68 parted too. The search didn't ask for that, and the energies include it."]}, "run_times": ["search for the step's paths with the learned potential PET-MAD and D3(BJ) (71 atoms): 1,368 s on 16 vCPUs (AMD EPYC).", "starts for a second search with the learned potential PET-MAD and D3(BJ) (71 atoms): 205 s on 8 vCPUs (AMD EPYC).", "searches for saddles and their ends with a learned potential, and not DFT (71 atoms): 117 s on one shared H100.", "r²SCAN+rVV10 relaxation, with the learned potential PET-MAD choosing the steps, 9 runs (64 to 71 atoms): 153 to 3,983 s each on 16 vCPUs (AMD EPYC, AMD EPYC 9755, Intel Xeon, Intel Xeon 6975P-C, Intel Xeon Platinum 8488C).", "r²SCAN+rVV10 single point, with a search for lower electronic states, 12 runs (64 to 71 atoms): 687 to 1,681 s each on 16 vCPUs (AMD EPYC, AMD EPYC 9755, Intel Xeon, Intel Xeon 6975P-C).", "r²SCAN+rVV10 relaxation of a molecule in the DFT code, with the learned potential PET-MAD choosing the steps (7 atoms): 19 s on 8 vCPUs (AMD EPYC).", "r²SCAN+rVV10 single point of a molecule in the DFT code, with a search for lower electronic states (7 atoms): 17 s on 8 vCPUs (AMD EPYC).", "r²SCAN+rVV10 search for saddles and their ends in the DFT code, with the learned potential PET-MAD choosing the steps (71 atoms): 7,471 s on 16 vCPUs (Intel Xeon).", "rev-vdW-DF2 single point, with a search for lower electronic states, 2 runs (64 to 71 atoms): 915 to 1,340 s each on 16 vCPUs (AMD EPYC 9755, Intel Xeon).", "RPBE single point, with a search for lower electronic states, 2 runs (64 to 71 atoms): 641 to 795 s each on 16 vCPUs (AMD EPYC 9755, Intel Xeon).", "rev-vdW-DF2 single point of a molecule in the DFT code, with a search for lower electronic states (7 atoms): 13 s on 8 vCPUs (AMD EPYC).", "RPBE single point of a molecule in the DFT code, with a search for lower electronic states (7 atoms): 8 s on 8 vCPUs (AMD EPYC).", "rev-vdW-DF2 single points on 3 structures in the DFT code, with a search for lower electronic states (71 atoms): 986 s on 16 vCPUs (AMD EPYC).", "RPBE single points on 3 structures in the DFT code, with a search for lower electronic states (71 atoms): 2,790 s on 16 vCPUs (Intel Xeon).", "r²SCAN+rVV10 force constants by finite differences in the DFT code, 4 runs (64 to 71 atoms): 490 to 3,590 s each on 16 vCPUs (Intel Xeon).", "r²SCAN+rVV10 force constants by finite differences in the DFT code (7 atoms): 94 s on 8 vCPUs (AMD EPYC)."]}